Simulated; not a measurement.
{"formula": "CuMnInSe3", "space_group": "Cm", "property": "electric field gradients and quadrupole couplings", "method": {"name": "r²SCAN+rVV10", "program": "dft", "known_error": "In our tests on 74 crystals, none a known magnet or with a U, 83 quadrupole couplings lay typically 10% from the measured ones, but small ones can be far off, and in four salts with nearly degenerate d orbitals Fe's Mössbauer splittings were mostly 1.6 to 3 times too large."}, "notes": ["The gradients are for atoms at rest. Vzz is the tensor's principal value of largest size. A coupling is the size of eQVzz/h, for the isotope's tabulated quadrupole moment Q (Stone, IAEA, INDC(NDS)-0833, 2021). A site's number counts its element's sites in the structure's order.", "Spin–orbit coupling is left out, which can move the gradients at and beside In. In our tests it moved some heavy elements' by next to nothing, and Bi's in Bi₂Se₃ by over half.", "The gradients are those of the magnetic state, whose order, uneven filling of the orbitals or slight distortion can give a site a gradient or an asymmetry that the structure's symmetry forbids. Where it makes a site's atoms differ, the largest is given. An NQR line leaves out the hyperfine field of that order, which would split it.", "The remaining notes are on the crystal's structure and ground state.", "Without a U, the gap in r²SCAN+rVV10 of a compound with moments on an open d shell can be several times too narrow.", "r²SCAN+rVV10 can choose the wrong magnetic order, or give one to a crystal that really has none."], "caution": "Some of these results are doubtful; see the notes after them.", "values": {"sites": {"Cu": {"Vzz_1e21_V_per_m2": 1.92, "asymmetry": 0.86, "Vzz_axis": "at 87° to its shortest bond (to Se)", "isotope": "63Cu", "quadrupole_coupling_size_MHz": 10.2, "highest_NQR_line_MHz": 5.69}, "Mn": {"Vzz_1e21_V_per_m2": 1.21, "asymmetry": 0.8, "isotope": "55Mn", "quadrupole_coupling_size_MHz": 9.62, "highest_NQR_line_MHz": 2.63}, "In": {"Vzz_1e21_V_per_m2": -4.69, "asymmetry": 0.71, "isotope": "115In", "quadrupole_coupling_size_MHz": 87.5, "highest_NQR_line_MHz": 14.0}, "Se1": {"Vzz_1e21_V_per_m2": -14.2, "asymmetry": 0.45}, "Se2": {"Vzz_1e21_V_per_m2": 17.6, "asymmetry": 0.09}, "Se3": {"Vzz_1e21_V_per_m2": 15.0, "asymmetry": 0.02}}}, "structure": {"cell": {"a": 13.602, "b": 4.104, "c": 5.775, "beta": 115.13}, "sites": [["Cu", "2a", 0, 0, 0], ["Mn", "2a", 0.3407, 0, 0.3521], ["In", "2a", 0.6657, 0, 0.6893], ["Se", "2a", 0.1631, 0, 0.402], ["Se", "2a", 0.4975, 0, 0.7837], ["Se", "2a", 0.8455, 0, 0.1049]], "relaxed_in": "r²SCAN+rVV10", "starting_structure": "a calculated one, made by putting other elements into a structure from the Materials Project or the Crystallography Open Database and relaxing it with the learned potential PET-OMat"}, "ground_state": {"method": "r²SCAN+rVV10", "program": "dft", "energy_above_hull_meV_per_atom": 24, "magnetic_order": "antiferromagnetic"}, "notes_on_the_results": {"notes": ["By Löwdin's projections, Cu's d orbitals hold 9.83 electrons, and dxy + dx²−y² − (dxz + dyz)/2 − dz² is +0.01, with z along the axis of Vzz. These counts move charge from anions to cations, so they compare only between sites with like neighbours, and to about 0.03 electron. A positive imbalance makes Vzz more positive, but uneven p orbitals, which aren't counted, often outweigh it.", "Where the asymmetry is near 1, Vzz's sign and axis say little."]}, "run_times": {"this_property": ["r²SCAN+rVV10 single point with electric field gradients (12 atoms, 144 k-points, spin-polarised): 52 s on 16 vCPUs (AMD EPYC).", "r²SCAN+rVV10 single point (12 atoms, 144 k-points, spin-polarised): 74 s on 16 vCPUs (AMD EPYC).", "Together these used 34 vCPU-minutes."]}}